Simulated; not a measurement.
{"formula": "La5YGa6", "space_group": "Cmmm", "property": "optical response and colour of a metal", "method": {"name": "r²SCAN", "program": "dft", "known_error": "In our tests on 21 metals, its reflectance near 633 nm missed the measured one by 4 percentage points in the median, but by 19 to 28 in copper, TiN and AuAl₂, and in an earlier test by 38 in VN."}, "notes": ["The spectrum is that of independent particles, without local fields or spin–orbit coupling. The free electrons' damping isn't calculated, but taken as 0.1 eV. The transitions between bands are smeared by 0.1 eV, and their lifetimes, which would smooth peaks and dips, are left out.", "A reflectance is a flat surface's at normal incidence, and the colour is that of its mirror reflection in daylight. They and ε are means over polarisations. The film is free-standing and has that mean ε, and the sunlight is AM1.5G. The sphere is far smaller than the wavelength, and a value for a range is a mean over photon energy. The dip is the lowest clear local minimum from 390 to 750 nm, and its place is only rough.", "r²SCAN misplaces the f levels of La, so the transitions from or to them are unreliable.", "The lowest plasmon is taken as the first energy at which ε₁ rises through zero with an ε₂ under 2, or under 5 if that zero is sharp. The strongest peak of energy loss can lie far higher. Over 8 eV ε₁ often grazes zero, so the plasmon can be many eV wide, and another zero could have counted. Its energy hasn't been tested against measurement."], "values": {"unscreened_plasma_energy_of_free_electrons_eV": 3.35, "least_unscreened_plasma_energy_over_polarisations_eV": 3.19, "polarisation_of_plasmon_and_onset": "none, as they are those of the mean ε", "lowest_plasmon_eV": 12.68, "interband_onset_eV": null, "reflectance_percent": {"450 nm": 64, "550 nm": 64, "633 nm": 61, "650 nm": 62}, "permittivity_at_633_nm": {"ε1": -5.4, "ε2": 24}, "dip_in_reflectance": {"wavelength_nm": 610, "reflectance_percent": 60}, "interband_ε2": {"0.5 eV": 11, "0.75 eV": 27, "1 eV": 44, "1.25 eV": 50, "1.5 eV": 40, "2 eV": 24, "3 eV": 11, "5 eV": 5.8}, "plasmonic_quality_−ε1/ε2_at_633_nm": 0.23, "colour_CIELAB": {"L*": 83, "a*": -3, "b*": -1, "C*": 3}, "sunlight_absorbed_by_an_opaque_piece_percent": 37, "daylight_through_a_10_nm_film_percent": 17, "width_of_hyperbolic_range_eV": 0.0, "absorption_of_a_small_sphere_in_water_um2_per_um3": {"400 to 700 nm": 15, "700 to 1350 nm": 3.2}, "mean_interband_ε2_from_800_to_2500_nm": 37}, "structure": {"cell": {"a": 5.279, "b": 15.885, "c": 7.469}, "sites": [["La", "2a", 0, 0, 0], ["La", "4i", 0, 0.3274, 0], ["La", "4j", 0, 0.3338, 0.5], ["Y", "2d", 0, 0, 0.5], ["Ga", "4l", 0, 0.5, 0.2566], ["Ga", "8n", 0, 0.1606, 0.2582]], "relaxed_in": "r²SCAN", "starting_structure": "a calculated one from the Alexandria database"}, "ground_state": {"method": "r²SCAN", "program": "dft", "energy_above_hull_meV_per_atom": 78, "magnetic_order": "none"}, "notes_on_the_results": {"notes": ["The free electrons' plasma energy is 3.35 eV (3.5 along a, 3.3 along b and 3.2 along c). The mean ε₁ first rises through zero at 0.52 eV, but with an ε₂ of 19 that is too damped to count as a plasmon. The lowest zero that is sharp, or has little loss, is the plasmon at 12.68 eV.", "Up to 8 eV, the mean ε₂ of the transitions between bands has local peaks of 53 at 1.2 eV and 6.9 at 5.9 eV. It is already over 1 at 0.3 eV, the lowest energy that is looked at, so no onset is given. A clear window, in which it stays under 1 just above the plasmon, is looked for only where the plasmon lies under 5 eV.", "Between 0.5 and 5 eV, a small sphere of it in water absorbs with its most prominent peak at 4.52 eV, where its cross-section for each volume is 99 μm² per μm³ and ε is −2.9 + 4.8i. The sphere's plasmon needs ε₁ near −3.5 and a small ε₂.", "From 1.37 eV to 1.54 eV, ε₁ is negative for one polarisation and positive for another. But to count as hyperbolic it has to be larger in size than ε₂ in both, and no such range is 0.05 eV wide. Within that stretch it comes nearest at 1.44 eV, where ε is −0.61 + 43i along a, 1.8 + 40i along b and −2.7 + 42i along c."]}, "run_times": {"this_property": ["r²SCAN single point with independent-particle optics (12 atoms, 192 k-points, 96-point k-mesh for the optics, 226 bands, k·p interpolation between the k-points): 3.6 min on 4 vCPUs (AMD EPYC)."]}}